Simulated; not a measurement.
{"material": "amorphous Si₆₈Mg₂₂B₁₀ oxynitride with 25% N", "nominal_atomic_percent": {"B": 3.94, "Mg": 8.67, "N": 15.15, "O": 45.45, "Si": 26.8}, "how_its_cells_were_made": "The learned potential PET-MAD-S 1.6 cooled 6 melts of about 102 atoms (starting temperature 4000 to 4300 K) at 110 to 120 K/ps, with its pressure corrected to DFT's, to 45% of their starting temperature, and then to 300 K in a few ps. VASP, in r²SCAN+rVV10 without spin, then relaxed each glass's atoms and volume at 0 K. Springs kept the hot anions from pairing. So fast a quench leaves more disorder than a real glass has, and the composition may really crystallise or unmix.", "caution": "Some of these results are doubtful; see the notes after them.", "cells": 6, "density": {"method": "The volume that VASP's r²SCAN+rVV10 gave after the learned potential's quench.", "known_error": "It was 4% from the measured density (root mean square) in 45 oxide glasses and dense films.", "g_per_cm3": 2.58}, "thermal_conductivity": {"method": "Calculated by the harmonic theory of Allen and Feldman, in r²SCAN+rVV10 without spin, by our plane-wave PAW DFT code. That relaxed each cell's atoms again at its volume, to 0.003 eV/Å, and found its force constants by perturbation theory, at 500 eV and Γ. They were interpolated to 4×4×4 wavevectors, with the long-ranged forces of the Born charges. A mode's diffusivity sums its couplings to the others by the heat flux, and we gave that sum's delta function a Gaussian's standard deviation of 1.5 to 1.6 meV, which is four spacings of the lower half of the modes. The modes have Bose–Einstein statistics, and the structure is frozen at every temperature. Anharmonicity, the long free paths of sound waves, any electrons' heat and a film's interfaces are left out.", "known_error": "It usually reads low, and it failed its check on films. For about 55 bulk oxide glasses at room temperature, it gave a median 0.8 of the measured value, and 0.65 to 1.1 for eight in ten. About a quarter of those were measured as diffusivities, which we multiplied by our own heat capacities. For 19 oxide and nitride films the median was 0.8 too, but that range was 0.5 to 1.6, and it predicted the changes between one laboratory's films no better than assuming none. In–Zn and In–Ga–Zn oxides read 0.45 to 0.75, and no oxide of Hf or Zr could be checked. Other temperatures are nearly unchecked, and the cold values can be much lower still, as Si₃N₄'s was at 100 K.", "numerical_tests": "In tests on three to fourteen oxide cells each, other k-points, a higher cutoff or HSE06 moved the value at 300 K by under 2%. Twice the atoms moved Al₂O₃'s by 2%, and SiO₂'s by −1 ± 8%. VASP's force constants, with our own sum, agreed within 3% in two cells.", "cautions": ["Some of these results are doubtful; see the notes after them."], "at_300_k_w_per_m_k": 1.01, "its_standard_error_over_the_cells": 0.02, "by_cell_at_300_k_w_per_m_k": {"1": 0.996, "2": 1.04, "3": 0.927, "4": 0.994, "5": 1.04, "6": 1.05}, "thermal_diffusivity_at_300_k_mm2_per_s": 0.51, "by_temperature_w_per_m_k": {"100 K": 0.459, "150 K": 0.669, "200 K": 0.82, "250 K": 0.928, "300 K": 1.01, "400 K": 1.12, "500 K": 1.19, "600 K": 1.23}, "notes_on_the_results": {"cautions": ["In cell 4, some interpolated modes away from Γ are imaginary, and are left out.", "In cell 4, halving or doubling the Gaussian changes the value at 100 K by 10%."]}}, "minimum_thermal_conductivity": {"method": "Cahill and Pohl's formula, for comparison, with the speeds of sound from Voigt's averages of VASP's r²SCAN+rVV10 elastic constants. For those a learned potential proposed how the ions follow a strain.", "known_error": "For about 75 oxides and nitrides, the value at 300 K was a median 1.0 times the measured one, and 0.7 to 1.6 for eight in ten. Such cells' Young's moduli average about a fifth under the measured ones, so the speeds are probably a tenth low.", "longitudinal_and_transverse_speeds_km_per_s": [6.95, 3.98], "at_300_k_w_per_m_k": 1.2, "at_high_temperature_w_per_m_k": 1.5}, "thermodynamics": {"method": "Our harmonic sums over the same r²SCAN+rVV10 modes of our DFT code, at constant volume.", "known_error": "They weren't checked against measurements. They leave out anharmonicity, expansion, the glass transition and the configurational entropy.", "heat_capacity_j_per_g_k": {"100 K": 0.25, "150 K": 0.413, "200 K": 0.552, "250 K": 0.669, "300 K": 0.766, "400 K": 0.912, "500 K": 1.01, "600 K": 1.08}, "vibrational_entropy_at_300_k_j_per_k_and_mole_of_atoms": 13.3, "zero_point_energy_mev_per_atom": 103.0}, "vibrations": {"method": "Our sums over the same harmonic r²SCAN+rVV10 modes and Allen–Feldman diffusivities of our DFT code, with the cells pooled. A participation ratio is 1 where all atoms share a mode's energy equally.", "known_error": "They weren't checked against measurements. In four cells of various glasses, VASP's wavenumbers agreed within about 5 cm⁻¹ (root mean square). So small a cell describes the lowest band poorly, and overstates a localised mode's participation ratio.", "columns": ["per cent of the modes", "their mean diffusivity in mm²/s", "per cent of the conductivity at 300 K", "their mean participation ratio at Γ", "per cent of the infrared intensity at Γ, by the Born charges of every cell"], "by_wavenumber_per_cm": {"0 to 100": [3.9, 1.075, 13.4, 0.39, 0.2], "100 to 200": [11.5, 0.713, 25.8, 0.44, 1.1], "200 to 300": [12.9, 0.584, 22.0, 0.43, 2.4], "300 to 400": [12.9, 0.498, 16.7, 0.47, 4.4], "400 to 500": [11.8, 0.391, 10.5, 0.46, 7.8], "500 to 600": [8.0, 0.297, 4.6, 0.38, 6.3], "600 to 700": [6.1, 0.236, 2.2, 0.29, 4.1], "700 to 800": [6.7, 0.225, 1.9, 0.27, 7.4], "800 to 900": [5.9, 0.16, 0.9, 0.18, 13.3], "900 to 1000": [6.2, 0.16, 0.7, 0.14, 16.7], "1000 to 1100": [6.7, 0.2, 0.7, 0.17, 17.9], "1100 to 1200": [4.4, 0.25, 0.5, 0.15, 9.3], "1200 to 1300": [1.6, 0.124, 0.1, 0.05, 3.2], "1300 to 1400": [0.6, 0.065, 0.0, 0.03, 2.1], "1400 to 1500": [0.4, 0.068, 0.0, 0.02, 2.2], "1500 to 1600": [0.1, 0.184, 0.0, 0.04, 0.1], "1900 to 2000": [0.2, 0.042, 0.0, 0.02, 1.1], "2000 to 2100": [0.1, 0.023, 0.0, 0.02, 0.4]}}, "dielectric_response": {"method": "Perturbation theory in r²SCAN+rVV10 by our DFT code, on a shifted 2×2×2 mesh, with the ions' part from the harmonic modes at Γ. One soft mode can dominate that part in a cell, so these are medians over every cell.", "known_error": "These weren't themselves checked against measurements. In 356 oxide cells both constants were a median 2% above those of a method in VASP, whose static constant erred by about 25% against measured oxides. That one was 1.6 to 1.8 times too high for five of nine films with much La or Zr, and only 0.4 to 0.6 of the four highest measured constants, those of Nb₂O₅, SrTa₂O₆, LaLuO₃ and a bismuth borate.", "electronic_dielectric_constant": 2.68, "static_dielectric_constant": 6.28, "mean_born_charges_e": {"B": 2.06, "Mg": 2.04, "N": -2.03, "O": -1.75, "Si": 3.17}}, "notes_on_the_results": {"caution": ["In these cells, as last relaxed in r²SCAN+rVV10 by our DFT code, boron has only two neighbours within 2 Å at 4 of 24 sites. The learned potential's fast quench often leaves such atoms, which a real glass needn't have. In r²SCAN+rVV10, cells with them typically have a harmonic mode at 1,800 to 2,100 cm⁻¹, which cells without them lack."]}, "run_times": ["r²SCAN+rVV10 relaxation, perturbation theory with a field and Allen–Feldman sums in our DFT code, 6 runs (96 to 104 atoms): 352 to 497 s each on 16 vCPUs (AMD EPYC)."]}